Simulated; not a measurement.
{"material": "amorphous SiO₂/largely crystalline HfO₂ with an oxide layer of 75% La and 25% Ac", "family": "dipole layers between amorphous silica and largely crystalline hafnia", "design": {"dopant": "Ac", "codopant": "La", "share": 75}, "added_cations_1e14_per_cm2": {"Ac": 1.81, "La": 5.44}, "method": "Learned potentials made this structure. NEP89 quenched the two films, and PET-MAD relaxed them, and then, with every mass set to 25 u, melted the middle of the stack at 5000 K, held it at 3200 K for 4.5 ps, cooled it to 1400 K in 9 ps and then to 100 K, and relaxed it. r²SCAN at 500 eV (PAW, Γ point, dipole correction) then relaxed it for up to 12 steps, towards 0.12 eV/Å. Atoms tagged 0 stayed where the potentials put them, and those tagged 2 moved as one body. The undoped stacks' and crystalline oxides' values were calculated beforehand in the DFT code, with the same PAW files. A threshold shift is the vacuum step of a blank, which is the same stack with a layer of HfO₂, less this stack's.", "check_against_measurements": "This method missed its check: for six elements, differences between mean shifts were 0.32 V off, where 0.25 was allowed and predicting no change gives 0.44. That supports a large change's direction, and not its size. The other quantities are unchecked. No measured shift was compared for Ac.", "limits": "There is no silicon channel, gate metal or fixed charge, and the layer was put at the interface by hand. The potentials have no explicit long-range electrostatics. PET-MAD's energies favour large dipoles more than r²SCAN's do, so it probably exaggerates differences between layers. The slab's free faces can set its gap. The melt's height is fixed by an assumed volume for each oxide, which the added thickness mostly repeats.", "note": "This is one small glass. Its step scatters from glass to glass by 0.6 to 1.2 V, depending on the layer, so only the mean of many is a prediction. A state's shares are as the DFT code divides it among the atoms, and another division would give other shares.", "zero_of_the_shifts": "The blank only adds HfO₂ to HfO₂, which should shift nothing, yet its vacuum step lies 0.26 ± 0.05 V from that of the stack with no layer, for an unknown cause. So the zero of these shifts is unsure by about that much, and those from the blank were mostly more negative than the measured ones.", "threshold_shift_of_all_cells_V": {"mean": -0.598, "standard_error": 0.068, "cells": 128, "mean_from_the_stack_with_no_layer": -0.333}, "r2SCAN": {"vacuum_step_hafnia_less_silica_eV": 0.224, "slab_gap_eV": 3.864, "highest_filled_state_shares": {"Si": 0.0, "O": 0.94, "Hf": 0.03, "La": 0.03, "Ac": 0.0}, "lowest_empty_state_shares": {"Si": 0.22, "O": 0.69, "Hf": 0.0, "La": 0.03, "Ac": 0.06}, "threshold_shift_V": -1.186, "largest_force_left_eV_per_angstrom": 0.09, "dopants": {"Ac": {"effective_coordination_number": 5.72, "oxygen_bond_angstrom": 2.551, "share_of_its_oxygens_on_Si": 0.43, "share_of_its_oxygens_on_Hf": 0.5}, "La": {"effective_coordination_number": 5.09, "oxygen_bond_angstrom": 2.421, "share_of_its_oxygens_on_Si": 0.5, "share_of_its_oxygens_on_Hf": 0.5}}, "Si_O_Si_bridges": 42, "oxygens_on_one_Si": 12, "O_O_bonds": 0}, "structure_from_the_learned_potentials": {"cell_angstrom": [10.5, 10.5, 30.0], "elements": "Si O Si O O Si Si O Si O O O O Si O Si O O O O Si O Si O O Si Si Si O O O O Si O O Si O O O Si O O O Si O Si O O O O O O O Si Si O O O O O O O Si Si Si O Si O O Si O O Hf Hf Hf Hf Hf O O O Hf Hf O Hf Hf O O O O O O Hf O O O O O O Hf Hf O Hf O O O O O O Hf O O O Hf O Hf O Hf Hf O O O O O Hf O Hf O O O O O Hf Hf O Hf Hf O O O O O O O O O O O O La La Ac O La O La O O La Ac O O La O O", "tags": "11110010100100000000010111100001010100101010001010110011000111111111001122212222211122112112121211111212111212122212112122121212122112212111212211111111111111111111", "positions_angstrom": [[7.954, 5.219, 9.016], [4.916, 3.115, 12.1], [4.172, 1.6, 15.548], [0.036, 9.021, 12.702], [0.617, 8.298, 5.964], [5.634, 7.336, 8.644], [3.584, 2.888, 11.281], [6.863, 6.361, 9.094], [9.907, 10.179, 13.731], [8.092, 10.269, 8.04], [0.619, 5.64, 6.099], [4.93, 7.999, 9.949], [3.835, 1.949, 5.473], [0.667, 4.243, 6.93], [4.625, 6.351, 7.818], [8.202, 0.136, 6.446], [4.425, 3.103, 7.715], [7.179, 9.641, 5.634], [0.771, 4.534, 8.528], [8.822, 2.155, 8.674], [4.677, 1.736, 8.553], [8.281, 4.558, 10.478], [8.435, 2.931, 7.307], [2.472, 9.053, 10.104], [9.998, 3.906, 12.319], [2.308, 5.546, 11.589], [5.114, 9.73, 13.495], [1.352, 7.004, 6.56], [7.817, 1.752, 6.323], [5.42, 7.312, 5.472], [9.778, 3.491, 6.607], [8.152, 8.881, 11.677], [3.579, 0.453, 6.116], [7.925, 0.744, 10.633], [2.006, 3.444, 6.497], [3.676, 8.333, 10.951], [9.753, 10.49, 5.965], [1.272, 7.04, 8.193], [0.953, 5.85, 10.646], [5.799, 8.831, 6.038], [4.184, 9.194, 12.241], [2.869, 7.014, 6.011], [2.249, 2.318, 12.05], [7.788, 0.97, 9.088], [6.238, 1.427, 8.877], [0.658, 9.84, 6.461], [9.342, 6.05, 8.724], [2.009, 0.063, 5.907], [10.398, 8.328, 10.17], [0.725, 9.852, 8.07], [6.326, 0.089, 12.719], [8.907, 9.33, 14.683], [3.978, 0.544, 7.694], [3.627, 3.347, 6.319], [9.645, 8.186, 11.627], [0.527, 0.388, 10.394], [5.976, 8.555, 7.631], [4.214, 4.76, 5.72], [7.401, 4.099, 7.83], [3.169, 6.912, 11.544], [3.484, 2.832, 14.742], [3.848, 1.939, 9.949], [8.865, 5.034, 12.006], [0.42, 6.05, 9.141], [7.761, 10.426, 12.015], [2.988, 4.333, 10.697], [0.957, 9.539, 9.676], [9.36, 6.626, 11.977], [4.566, 9.791, 5.556], [4.319, 6.324, 6.216], [8.923, 0.68, 12.86], [2.064, 5.09, 13.105], [6.855, 4.349, 22.996], [9.443, 2.596, 24.095], [4.192, 9.598, 24.087], [2.59, 4.313, 18.407], [9.445, 9.595, 24.092], [8.296, 0.849, 24.52], [5.446, 6.096, 22.512], [2.724, 6.098, 22.707], [1.609, 4.349, 22.998], [5.297, 6.192, 20.403], [1.361, 2.436, 18.617], [0.148, 2.469, 20.257], [9.442, 6.094, 24.094], [5.486, 4.351, 24.471], [9.374, 7.834, 20.666], [0.942, 4.352, 20.722], [0.236, 7.85, 24.461], [3.563, 5.712, 19.556], [4.103, 4.492, 17.186], [1.609, 7.849, 22.991], [9.474, 0.753, 20.581], [8.294, 4.349, 24.523], [6.752, 9.624, 18.981], [0.235, 4.344, 24.468], [1.275, 6.195, 18.614], [1.476, 0.824, 20.751], [2.835, 7.878, 18.912], [2.825, 0.884, 18.961], [3.357, 7.413, 17.08], [6.858, 7.843, 22.992], [6.412, 6.341, 18.76], [2.722, 2.6, 22.711], [6.687, 0.862, 20.895], [4.144, 7.945, 20.492], [4.096, 9.642, 18.622], [0.197, 2.591, 22.513], [5.35, 2.454, 20.416], [7.976, 6.094, 22.701], [6.664, 7.834, 20.855], [5.443, 2.606, 22.511], [6.859, 0.848, 22.993], [2.722, 9.599, 22.699], [0.11, 9.56, 20.366], [5.485, 0.85, 24.46], [8.031, 0.982, 19.122], [5.297, 9.609, 20.372], [8.296, 7.841, 24.52], [9.213, 6.075, 18.827], [7.971, 2.6, 22.706], [3.045, 7.852, 24.518], [6.358, 2.152, 18.714], [4.192, 2.6, 24.097], [1.435, 7.82, 20.763], [1.606, 0.848, 22.993], [9.297, 9.433, 18.813], [3.045, 0.847, 24.518], [3.692, 2.889, 19.38], [0.194, 9.6, 22.507], [5.486, 7.849, 24.464], [7.915, 7.798, 19.112], [10.314, 5.724, 17.057], [3.045, 4.352, 24.528], [4.194, 6.099, 24.097], [0.139, 6.257, 20.35], [5.445, 9.594, 22.504], [4.127, 0.762, 20.555], [9.023, 2.795, 19.145], [6.177, 4.328, 20.766], [0.201, 6.094, 22.514], [10.306, 7.358, 16.086], [0.236, 0.843, 24.466], [7.968, 9.596, 22.71], [4.314, 0.275, 14.488], [0.426, 0.611, 14.548], [7.639, 8.081, 16.989], [5.752, 1.984, 15.778], [6.186, 3.446, 13.874], [7.829, 7.003, 14.96], [6.686, 4.262, 17.514], [5.894, 5.292, 15.236], [6.126, 9.943, 16.75], [8.157, 0.588, 17.137], [1.309, 3.05, 14.233], [7.716, 5.041, 13.105], [3.428, 1.14, 16.906], [3.615, 5.914, 15.517], [0.42, 2.629, 10.498], [8.654, 5.011, 16.196], [5.764, 8.614, 14.464], [10.077, 9.678, 16.701], [1.495, 9.599, 18.735], [1.414, 4.575, 16.45]]}, "structure_after_r2SCAN": {"cell_angstrom": [10.5, 10.5, 30.0], "elements": "Si O Si O O Si Si O Si O O O O Si O Si O O O O Si O Si O O Si Si Si O O O O Si O O Si O O O Si O O O Si O Si O O O O O O O Si Si O O O O O O O Si Si Si O Si O O Si O O Hf Hf Hf Hf Hf O O O Hf Hf O Hf Hf O O O O O O Hf O O O O O O Hf Hf O Hf O O O O O O Hf O O O Hf O Hf O Hf Hf O O O O O Hf O Hf O O O O O Hf Hf O Hf Hf O O O O O O O O O O O O La La Ac O La O La O O La Ac O O La O O", "tags": "11110010100100000000010111100001010100101010001010110011000111111111001122212222211122112112121211111212111212122212112122121212122112212111212211111111111111111111", "positions_angstrom": [[7.959, 5.222, 8.976], [4.875, 2.941, 12.18], [4.104, 1.279, 15.476], [0.05, 8.81, 12.554], [0.617, 8.298, 5.964], [5.634, 7.336, 8.644], [3.562, 2.74, 11.331], [6.863, 6.361, 9.094], [9.842, 9.819, 13.667], [8.092, 10.269, 8.04], [0.619, 5.64, 6.099], [4.913, 7.989, 9.92], [3.835, 1.949, 5.473], [0.667, 4.243, 6.93], [4.625, 6.351, 7.818], [8.202, 0.136, 6.446], [4.425, 3.103, 7.715], [7.179, 9.641, 5.634], [0.771, 4.534, 8.528], [8.822, 2.155, 8.674], [4.677, 1.736, 8.553], [8.305, 4.454, 10.362], [8.435, 2.931, 7.307], [2.427, 8.956, 10.056], [9.978, 3.731, 12.208], [2.297, 5.418, 11.595], [5.116, 9.492, 13.368], [1.352, 7.004, 6.56], [7.817, 1.752, 6.323], [5.42, 7.312, 5.472], [9.778, 3.491, 6.607], [8.166, 8.769, 11.432], [3.579, 0.453, 6.116], [7.913, 0.744, 10.638], [2.006, 3.444, 6.497], [3.619, 8.218, 10.892], [9.753, 10.49, 5.965], [1.272, 7.04, 8.193], [0.945, 5.748, 10.652], [5.799, 8.831, 6.038], [4.101, 9.08, 12.165], [2.869, 7.014, 6.011], [2.215, 2.113, 12.009], [7.788, 0.97, 9.088], [6.238, 1.427, 8.877], [0.658, 9.84, 6.461], [9.339, 6.045, 8.677], [2.009, 0.063, 5.907], [10.41, 8.115, 10.051], [0.725, 9.852, 8.07], [6.316, -0.124, 12.602], [8.81, 8.847, 14.429], [3.978, 0.544, 7.694], [3.627, 3.347, 6.319], [9.617, 8.006, 11.505], [0.398, 0.233, 10.414], [5.976, 8.555, 7.631], [4.214, 4.76, 5.72], [7.401, 4.099, 7.83], [3.18, 6.763, 11.43], [3.209, 2.388, 14.719], [3.844, 1.873, 9.938], [8.862, 4.864, 11.889], [0.408, 6.073, 9.166], [7.766, 10.267, 11.921], [2.946, 4.173, 10.722], [0.913, 9.439, 9.661], [9.296, 6.467, 11.872], [4.566, 9.791, 5.556], [4.319, 6.324, 6.216], [8.905, 0.429, 12.869], [2.081, 4.974, 13.108], [6.628, 3.589, 22.736], [9.215, 1.836, 23.834], [3.964, 8.838, 23.827], [2.382, 3.589, 18.187], [9.217, 8.836, 23.832], [8.068, 0.089, 24.26], [5.218, 5.337, 22.251], [2.497, 5.338, 22.447], [1.381, 3.589, 22.738], [5.045, 5.456, 20.141], [1.094, 1.658, 18.336], [-0.087, 1.73, 19.998], [9.214, 5.335, 23.834], [5.259, 3.592, 24.211], [9.129, 7.08, 20.367], [0.696, 3.606, 20.442], [0.008, 7.091, 24.2], [3.276, 5.008, 19.34], [3.931, 3.732, 17.058], [1.381, 7.089, 22.731], [9.251, 0.039, 20.397], [8.067, 3.589, 24.262], [6.472, 8.892, 18.76], [0.008, 3.584, 24.208], [1.004, 5.491, 18.354], [1.245, 0.077, 20.496], [2.571, 7.133, 18.662], [2.599, 0.172, 18.751], [3.099, 6.686, 16.847], [6.63, 7.084, 22.732], [6.137, 5.664, 18.495], [2.494, 1.841, 22.451], [6.449, 0.113, 20.661], [3.896, 7.203, 20.239], [3.802, 8.928, 18.396], [-0.03, 1.831, 22.252], [5.092, 1.712, 20.168], [7.749, 5.335, 22.44], [6.417, 7.086, 20.611], [5.215, 1.847, 22.251], [6.631, 0.089, 22.733], [2.494, 8.84, 22.439], [-0.125, 8.826, 20.128], [5.257, 0.09, 24.199], [7.791, 0.216, 18.957], [5.023, 8.862, 20.139], [8.068, 7.082, 24.26], [8.926, 5.303, 18.517], [7.743, 1.84, 22.446], [2.818, 7.092, 24.258], [6.072, 1.339, 18.478], [3.965, 1.84, 23.837], [1.179, 7.067, 20.514], [1.378, 0.088, 22.733], [8.987, 8.797, 18.649], [2.818, 0.087, 24.258], [3.373, 2.165, 19.255], [-0.034, 8.84, 22.247], [5.258, 7.089, 24.204], [7.637, 7.085, 18.856], [10.077, 5.039, 16.777], [2.817, 3.592, 24.268], [3.966, 5.339, 23.836], [-0.118, 5.509, 20.077], [5.217, 8.834, 22.244], [3.885, 0.022, 20.341], [8.742, 2.069, 18.933], [5.945, 3.583, 20.447], [-0.027, 5.334, 22.254], [9.974, 6.697, 15.851], [0.008, 0.084, 24.206], [7.74, 8.836, 22.45], [4.342, -0.026, 14.41], [0.319, 0.161, 14.612], [7.438, 7.487, 16.791], [5.658, 1.76, 15.646], [6.448, 3.023, 13.778], [7.626, 6.548, 14.752], [6.717, 3.503, 17.444], [5.831, 4.793, 15.029], [5.815, 9.427, 16.59], [7.898, -0.073, 16.934], [1.061, 2.554, 14.196], [7.667, 4.828, 12.925], [3.483, 0.591, 16.805], [3.518, 5.144, 15.301], [0.506, 2.544, 10.378], [8.559, 4.169, 15.84], [5.758, 8.31, 14.249], [9.814, 9.007, 16.551], [1.201, 8.854, 18.467], [1.202, 3.887, 16.215]]}, "run_times": ["melt and quench of 2 cells with the learned potential PET-MAD, 64 runs (164 atoms): 1,995 to 6,386 s each on 4 vCPUs (AMD EPYC, Intel Xeon).", "r²SCAN relaxation, 128 runs (164 atoms): 280 to 3,078 s each on 16 vCPUs (AMD EPYC, Intel Xeon).", "HSE06 single point, 4 runs (164 atoms): 790 to 1,304 s each on 16 vCPUs (AMD EPYC, Intel Xeon)."]}